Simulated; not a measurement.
{"material": "amorphous SiO₂/largely crystalline HfO₂ with an oxide layer of 50% Tb and 50% Zr", "family": "dipole layers between amorphous silica and largely crystalline hafnia", "design": {"dopant": "Zr", "codopant": "Tb", "share": 50}, "added_cations_1e14_per_cm2": {"Tb": 3.63, "Zr": 3.63}, "method": "Learned potentials made this structure. NEP89 quenched the two films, and PET-MAD relaxed them, and then, with every mass set to 25 u, melted the middle of the stack at 5000 K, held it at 3200 K for 4.5 ps, cooled it to 1400 K in 9 ps and then to 100 K, and relaxed it. r²SCAN in our DFT code at 500 eV (PAW, Γ point, dipole correction) then relaxed it for up to 12 steps, towards 0.12 eV/Å. Atoms tagged 0 stayed where the potentials put them, and those tagged 2 moved as one body. The undoped stacks' and crystalline oxides' values were calculated beforehand in our DFT code, with the same PAW files. A threshold shift is the vacuum step of a blank, which is the same stack with a layer of HfO₂, less this stack's. The learned potential is poor for open 4f shells, so it melted Y in place of Tb, and only the DFT relaxation tells the two apart. There Tb is trivalent, with its 4f electrons held in the core, so their levels are left out of the gap.", "check_against_measurements": "This method missed its check: for six elements, differences between mean shifts were 0.32 V off, where 0.25 was allowed and predicting no change gives 0.44. That supports a large change's direction, and not its size. The other quantities are unchecked. No measured shift was compared for Tb. No measured shift was compared for Zr.", "limits": "There is no silicon channel, gate metal or fixed charge, and the layer was put at the interface by hand. The potentials have no explicit long-range electrostatics. PET-MAD's energies favour large dipoles more than r²SCAN's do, so it probably exaggerates differences between layers. The slab's free faces can set its gap. The melt's height is fixed by an assumed volume for each oxide, which the added thickness mostly repeats.", "note": "This is one small glass. Its step scatters from glass to glass by 0.6 to 1.2 V, depending on the layer, so only the mean of many is a prediction. A state's shares are as our DFT code divides it among the atoms, and another division would give other shares.", "caution": "Some of these results are doubtful; see the notes after them.", "zero_of_the_shifts": "The blank only adds HfO₂ to HfO₂, which should shift nothing, yet its vacuum step lies 0.26 ± 0.05 V from that of the stack with no layer, for an unknown cause. So the zero of these shifts is unsure by about that much, and those from the blank were mostly more negative than the measured ones.", "threshold_shift_of_all_cells_V": {"mean": -0.348, "standard_error": 0.06, "cells": 125, "mean_from_the_stack_with_no_layer": -0.085}, "r2SCAN": {"vacuum_step_hafnia_less_silica_eV": -0.795, "slab_gap_eV": 3.81, "highest_filled_state_shares": {"O": 0.96, "Si": 0.0, "Hf": 0.04, "Zr": 0.0, "Tb": 0.0}, "lowest_empty_state_shares": {"O": 0.41, "Si": 0.01, "Hf": 0.04, "Zr": 0.09, "Tb": 0.45}, "threshold_shift_V": -0.865, "largest_force_left_eV_per_angstrom": 0.061, "dopants": {"Tb": {"effective_coordination_number": 5.38, "oxygen_bond_angstrom": 2.294, "share_of_its_oxygens_on_Si": 0.2, "share_of_its_oxygens_on_Hf": 0.8}, "Zr": {"effective_coordination_number": 4.75, "oxygen_bond_angstrom": 2.039, "share_of_its_oxygens_on_Si": 0.44, "share_of_its_oxygens_on_Hf": 0.5}}, "Si_O_Si_bridges": 44, "oxygens_on_one_Si": 8, "O_O_bonds": 0}, "structure_from_the_learned_potentials": {"cell_angstrom": [10.5, 10.5, 29.0], "elements": "O O O O O O Si O O O O Si O Si O O O O O O Si Si O O O Si O O Si Si O O Si O O O Si Si O O O Si O Si O Si O O O O O Si Si Si O O Si Si O Si O Si O Si O O O Si O O O Si O Hf Hf O O Hf O Hf Hf O O Hf O O Hf O O O O O Hf Hf Hf O O O O O O Hf O Hf O O O Hf O Hf O Hf Hf Hf O O Hf O O O O O O Hf O O O O O O O O Hf O O O Hf Hf O O Hf Hf O O O O O Zr Zr O Tb O O Tb O O O O O Tb Zr Zr O Tb O O", "tags": "0111001010010010101010111001010000101100101101000110011100100100110111011222112211222222211111112221222212221112211111212111122211211221212221111111111111111111111111", "positions_angstrom": [[5.513, 0.102, 5.463], [9.645, 0.598, 9.722], [10.411, 6.49, 12.196], [6.15, 7.079, 10.252], [1.048, 9.253, 6.226], [4.401, 6.578, 8.351], [4.321, 3.7, 9.582], [0.268, 1.223, 5.421], [5.55, 0.951, 12.441], [9.171, 1.807, 7.408], [7.974, 6.078, 5.293], [5.144, 2.496, 12.107], [6.774, 4.021, 6.272], [9.333, 6.546, 8.035], [8.037, 0.369, 11.897], [2.059, 8.61, 8.54], [9.489, 8.832, 11.111], [5.366, 3.629, 8.353], [9.399, 6.633, 9.664], [2.837, 3.448, 8.913], [5.076, 7.723, 9.249], [8.251, 4.642, 6.072], [4.032, 4.946, 10.641], [7.972, 6.873, 11.984], [6.271, 3.517, 12.666], [6.03, 10.327, 8.477], [4.247, 4.987, 6.309], [6.343, 0.09, 10.014], [10.263, 1.562, 8.56], [2.458, 8.356, 10.086], [8.074, 7.434, 7.48], [4.642, 2.486, 6.054], [9.298, 1.867, 5.788], [9.106, 3.44, 5.35], [10.41, 0.66, 12.264], [2.879, 0.58, 5.962], [6.51, 10.472, 11.606], [2.107, 9.228, 12.779], [4.71, 0.629, 7.936], [7.489, 8.835, 5.366], [3.748, 2.909, 12.76], [4.408, 0.924, 6.346], [1.702, 9.292, 11.173], [1.302, 1.462, 12.474], [7.22, 0.104, 7.423], [2.614, 5.488, 11.306], [5.75, 8.758, 8.24], [9.016, 5.047, 7.461], [2.831, 7.26, 6.406], [1.435, 4.452, 10.91], [1.825, 1.918, 11.007], [1.318, 0.357, 6.342], [1.547, 7.996, 7.132], [1.604, 3.173, 9.972], [3.515, 8.55, 12.889], [2.2, 6.836, 10.53], [7.268, 7.373, 6.047], [4.265, 6.544, 6.729], [6.292, 8.973, 12.181], [5.257, 3.793, 6.741], [1.049, 0.831, 7.879], [6.461, 7.404, 11.79], [5.643, 7.14, 6.087], [7.098, 10.354, 5.811], [4.942, 2.535, 10.51], [4.054, 8.596, 10.141], [0.276, 7.023, 7.415], [9.441, 10.453, 11.187], [5.568, 6.647, 12.883], [0.228, 2.965, 9.179], [8.124, 0.929, 5.149], [9.372, 7.202, 11.19], [9.471, 5.047, 20.197], [0.65, 2.019, 23.42], [0.651, 7.274, 23.418], [5.903, 3.172, 23.842], [1.057, 8.487, 13.792], [7.4, 3.399, 16.87], [9.404, 8.423, 23.843], [9.402, 9.859, 22.314], [4.473, 0.806, 16.522], [2.408, 9.971, 20.116], [2.396, 8.421, 23.844], [7.65, 7.275, 23.423], [7.65, 0.77, 21.834], [4.15, 0.769, 21.831], [2.401, 4.608, 22.321], [5.901, 8.423, 23.851], [9.401, 5.981, 23.792], [7.342, 3.062, 18.888], [6.262, 1.919, 16.254], [3.394, 7.327, 16.016], [4.743, 6.075, 16.771], [4.021, 0.728, 19.703], [7.791, 1.234, 19.712], [0.492, 10.229, 17.827], [7.654, 3.496, 22.027], [4.151, 6.021, 21.836], [0.654, 6.012, 21.839], [8.061, 7.174, 18.509], [0.652, 3.486, 22.029], [4.15, 7.272, 23.423], [5.898, 0.732, 23.788], [2.4, 9.856, 22.313], [5.943, 0.276, 20.169], [0.651, 8.736, 22.02], [2.403, 5.979, 23.793], [5.902, 4.612, 22.317], [9.077, 2.472, 16.16], [4.052, 5.974, 19.755], [1.409, 4.838, 15.165], [5.9, 9.86, 22.319], [9.404, 4.61, 22.32], [7.671, 5.306, 19.369], [5.863, 5.04, 20.221], [7.965, 0.133, 18.04], [2.464, 3.372, 18.442], [9.647, 1.992, 19.755], [2.399, 3.168, 23.849], [3.828, 4.81, 18.031], [4.151, 3.494, 22.032], [4.696, 7.26, 18.388], [2.399, 4.67, 20.183], [9.284, 8.898, 18.292], [3.241, 2.101, 15.499], [9.4, 0.729, 23.787], [4.152, 8.743, 22.034], [0.65, 0.762, 21.835], [2.446, 7.191, 19.732], [2.191, 1.98, 19.815], [7.65, 6.022, 21.839], [1.008, 4.859, 18.044], [8.065, 6.579, 16.42], [9.401, 3.171, 23.846], [5.899, 5.981, 23.791], [9.406, 9.885, 20.136], [7.651, 2.026, 23.416], [0.595, 0.712, 19.687], [7.65, 8.743, 22.032], [2.399, 0.727, 23.785], [4.15, 2.022, 23.417], [0.748, 6.054, 19.657], [4.119, 2.098, 18.164], [6.55, 5.261, 17.488], [8.606, 8.634, 16.338], [1.188, 2.558, 17.051], [8.914, 4.895, 17.515], [0.764, 6.506, 13.97], [10.452, 4.136, 16.458], [1.138, 2.513, 13.7], [1.349, 0.866, 15.63], [5.752, 10.036, 15.495], [9.802, 6.214, 15.331], [4.691, 8.4, 14.586], [2.182, 0.307, 13.245], [6.237, 6.915, 15.472], [7.64, 4.688, 15.179], [4.589, 4.667, 15.082], [2.9, 10.036, 15.98], [2.611, 8.592, 17.952], [2.865, 3.685, 14.326], [6.177, 5.03, 13.943], [4.246, 10.044, 18.124], [7.721, 0.228, 15.948], [2.532, 5.576, 12.938], [0.289, 7.592, 18.444]]}, "structure_after_r2SCAN": {"cell_angstrom": [10.5, 10.5, 29.0], "elements": "O O O O O O Si O O O O Si O Si O O O O O O Si Si O O O Si O O Si Si O O Si O O O Si Si O O O Si O Si O Si O O O O O Si Si Si O O Si Si O Si O Si O Si O O O Si O O O Si O Hf Hf O O Hf O Hf Hf O O Hf O O Hf O O O O O Hf Hf Hf O O O O O O Hf O Hf O O O Hf O Hf O Hf Hf Hf O O Hf O O O O O O Hf O O O O O O O O Hf O O O Hf Hf O O Hf Hf O O O O O Zr Zr O Tb O O Tb O O O O O Tb Zr Zr O Tb O O", "tags": "0111001010010010101010111001010000101100101101000110011100100100110111011222112211222222211111112221222212221112211111212111122211211221212221111111111111111111111111", "positions_angstrom": [[5.513, 0.102, 5.463], [9.688, 0.614, 9.745], [10.557, 6.589, 12.176], [6.213, 7.089, 10.219], [1.048, 9.253, 6.226], [4.401, 6.578, 8.351], [4.329, 3.662, 9.572], [0.268, 1.223, 5.421], [5.605, 0.943, 12.414], [9.171, 1.807, 7.408], [7.974, 6.078, 5.293], [5.23, 2.491, 12.049], [6.774, 4.021, 6.272], [9.333, 6.546, 8.035], [8.106, 0.427, 11.896], [2.059, 8.61, 8.54], [9.529, 8.87, 11.135], [5.366, 3.629, 8.353], [9.436, 6.668, 9.659], [2.837, 3.448, 8.913], [5.103, 7.712, 9.246], [8.251, 4.642, 6.072], [4.094, 4.931, 10.595], [8.061, 6.845, 11.961], [6.387, 3.496, 12.568], [6.03, 10.327, 8.477], [4.247, 4.987, 6.309], [6.402, 0.082, 10.0], [10.263, 1.562, 8.56], [2.5, 8.356, 10.071], [8.074, 7.434, 7.48], [4.642, 2.486, 6.054], [9.298, 1.867, 5.788], [9.106, 3.44, 5.35], [10.496, 0.692, 12.315], [2.879, 0.58, 5.962], [6.594, 10.485, 11.592], [2.262, 9.254, 12.753], [4.71, 0.629, 7.936], [7.489, 8.835, 5.366], [3.824, 2.929, 12.658], [4.408, 0.924, 6.346], [1.762, 9.282, 11.173], [1.399, 1.507, 12.5], [7.22, 0.104, 7.423], [2.686, 5.485, 11.25], [5.75, 8.758, 8.24], [9.016, 5.047, 7.461], [2.831, 7.26, 6.406], [1.468, 4.477, 10.892], [1.84, 1.942, 11.002], [1.318, 0.357, 6.342], [1.547, 7.996, 7.132], [1.604, 3.184, 9.968], [3.659, 8.559, 12.83], [2.266, 6.824, 10.466], [7.268, 7.373, 6.047], [4.265, 6.544, 6.729], [6.422, 8.974, 12.155], [5.257, 3.793, 6.741], [1.049, 0.831, 7.879], [6.551, 7.402, 11.756], [5.643, 7.14, 6.087], [7.098, 10.354, 5.811], [4.988, 2.489, 10.456], [4.092, 8.605, 10.126], [0.276, 7.023, 7.415], [9.521, 10.493, 11.226], [5.663, 6.64, 12.836], [0.231, 2.972, 9.17], [8.124, 0.929, 5.149], [9.466, 7.236, 11.193], [9.981, 5.069, 20.062], [1.182, 2.044, 23.28], [1.183, 7.299, 23.278], [6.435, 3.197, 23.702], [1.236, 8.563, 13.825], [7.816, 3.422, 16.748], [9.937, 8.448, 23.703], [9.934, 9.884, 22.175], [4.973, 0.824, 16.368], [2.932, 9.976, 19.977], [2.928, 8.446, 23.705], [8.182, 7.3, 23.284], [8.182, 0.794, 21.694], [4.682, 0.794, 21.692], [2.933, 4.633, 22.182], [6.433, 8.448, 23.711], [9.933, 6.006, 23.652], [7.82, 3.067, 18.764], [6.726, 1.923, 16.119], [3.731, 7.294, 15.96], [5.164, 6.1, 16.635], [4.546, 0.736, 19.548], [8.313, 1.25, 19.562], [1.037, 10.222, 17.657], [8.186, 3.521, 21.887], [4.683, 6.046, 21.697], [1.186, 6.037, 21.699], [8.534, 7.2, 18.393], [1.184, 3.511, 21.89], [4.682, 7.296, 23.283], [6.43, 0.756, 23.649], [2.932, 9.881, 22.173], [6.471, 0.281, 20.006], [1.183, 8.761, 21.88], [2.936, 6.004, 23.653], [6.434, 4.637, 22.178], [9.494, 2.485, 16.081], [4.568, 5.976, 19.618], [1.764, 4.91, 15.124], [6.432, 9.885, 22.179], [9.937, 4.635, 22.181], [8.177, 5.316, 19.245], [6.373, 5.046, 20.087], [8.491, 0.147, 17.89], [2.955, 3.376, 18.322], [10.176, 1.986, 19.58], [2.931, 3.193, 23.71], [4.301, 4.814, 17.893], [4.683, 3.519, 21.892], [5.174, 7.279, 18.251], [2.926, 4.67, 20.052], [9.756, 8.887, 18.155], [3.686, 2.082, 15.37], [9.932, 0.754, 23.647], [4.684, 8.768, 21.894], [1.182, 0.787, 21.695], [2.951, 7.178, 19.618], [2.701, 1.976, 19.68], [8.182, 6.047, 21.699], [1.461, 4.829, 17.958], [8.429, 6.604, 16.304], [9.933, 3.196, 23.707], [6.431, 6.006, 23.651], [9.936, 9.883, 19.989], [8.183, 2.05, 23.276], [1.117, 0.702, 19.553], [8.182, 8.768, 21.892], [2.932, 0.752, 23.646], [4.682, 2.046, 23.278], [1.254, 6.056, 19.538], [4.624, 2.119, 18.029], [6.986, 5.3, 17.381], [9.055, 8.632, 16.221], [1.679, 2.565, 16.919], [9.331, 4.907, 17.393], [1.04, 6.551, 13.908], [10.874, 4.096, 16.393], [1.342, 2.524, 13.76], [1.795, 0.785, 15.577], [6.242, 10.05, 15.344], [10.109, 6.202, 15.221], [4.935, 8.494, 14.52], [2.339, 0.341, 13.177], [6.606, 6.946, 15.335], [7.958, 4.684, 15.051], [4.932, 4.675, 14.956], [3.468, 9.991, 15.737], [3.075, 8.576, 17.866], [3.171, 3.707, 14.322], [6.506, 5.051, 13.805], [4.724, 10.068, 17.958], [8.224, 0.241, 15.769], [2.696, 5.589, 12.866], [0.774, 7.596, 18.337]]}, "notes_on_the_results": {"known_limit": "Where our DFT code holds a lanthanide's 4f shell in the core, it uses pslibrary's PAW files with an added f projector. That projector was set by agreement with VASP, so a repeat in VASP isn't wholly independent. "}, "run_times": ["melt and quench of 2 cells with the learned potential PET-MAD, 64 runs (166 atoms): 2,493 to 5,575 s each on 4 vCPUs (AMD EPYC, Intel Xeon).", "r²SCAN relaxation in our DFT code, 127 runs (166 atoms): 112 to 939 s each on 16 vCPUs (AMD EPYC, Intel Xeon).", "HSE06 single point in our DFT code, 4 runs (166 atoms): 434 to 899 s each on 16 vCPUs (AMD EPYC, Intel Xeon)."]}